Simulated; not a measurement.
{"formula": "Rb2CrO4", "space_group": "Pnma", "property": "Seebeck coefficient against doping and temperature", "of": {"carriers": "holes"}, "method": {"name": "Boltzmann equation at a constant relaxation time, on r²SCAN's bands with spin–orbit coupling", "program": "The DFT code and BoltzTraP2 26.3.1", "known_error": "In our only tests with gaps over 1 eV in r²SCAN, on three oxides and TiCoSb, whose gaps reach 2.2 eV, it fell short of all 14 measured coefficients, typically by a third. Our checks add no k-points between the lines that a note describes, so a value can occasionally be off by several times what they show, above all where many bands cross near an edge, as in a supercell."}, "notes": ["Each mass is that of one parabolic band with as many holes and the same conductivity or Seebeck coefficient.", "The values without an axis are for grains of all orientations side by side.", "While one sign of carrier conducts, the coefficient depends on how the relaxation time changes with energy, and not on its length. The second set of values has scattering in proportion to the density of states, which in doped crystals missed measurements by more, nearly always falling short, and sometimes had the wrong sign.", "Doping only moves the Fermi level in the static crystal's bands, which is crude at 10²¹ per cm³. Phonon drag and polarons are left out, and whether the crystal can be so doped or so heated isn't calculated.", "The remaining notes are on the crystal's structure and ground state.", "In a chromate or an alkali metal's vanadate, the gap in r²SCAN can be too wide, as four were by 15 to 23% in our tests."], "caution": "Some of these results are doubtful; see the notes after them.", "values": {"net_doping_per_cm3": [1e+18, 1e+19, 1e+20, 1e+21], "seebeck_coefficient_microvolt_per_K": {"300 K": [779, 581, 384, 198], "600 K": [852, 653, 455, 258], "900 K": [882, 684, 486, 287]}, "seebeck_coefficient_with_scattering_by_density_of_states_microvolt_per_K": {"300 K": [677, 479, 283, 109], "600 K": [791, 592, 395, 201], "900 K": [844, 645, 447, 250]}, "seebeck_coefficient_by_axis_microvolt_per_K": {"a": {"300 K": [796, 598, 400, 206], "600 K": [841, 643, 444, 244], "900 K": [864, 666, 467, 267]}, "b": {"300 K": [756, 558, 363, 191], "600 K": [875, 677, 479, 285], "900 K": [908, 710, 512, 314]}, "c": {"300 K": [null, null, null, null], "600 K": [null, null, null, null], "900 K": [null, null, null, null]}}, "conductivity_over_relaxation_time_1e18_per_ohm_m_s": {"300 K": [0.0024, 0.024, 0.23, 2.0], "600 K": [0.0013, 0.013, 0.12, 1.2], "900 K": [0.00084, 0.0083, 0.083, 0.8]}, "conductivity_over_relaxation_time_by_axis_1e18_per_ohm_m_s": {"a": {"300 K": [0.004, 0.04, 0.39, 3.7], "600 K": [0.0021, 0.021, 0.21, 2.0], "900 K": [0.0013, 0.013, 0.13, 1.3]}, "b": {"300 K": [0.0018, 0.018, 0.18, 1.4], "600 K": [0.00099, 0.0099, 0.099, 0.94], "900 K": [0.00075, 0.0075, 0.075, 0.73]}, "c": {"300 K": [null, null, null, null], "600 K": [null, null, null, null], "900 K": [null, null, null, null]}}, "fermi_level_below_the_valence_band_top_eV": {"300 K": [-0.17, -0.11, -0.05, 0.02], "600 K": [-0.41, -0.3, -0.18, -0.05], "900 K": [-0.68, -0.5, -0.32, -0.14]}, "conductivity_mass_in_electron_masses": {"300 K": [12, 12, 12, 14], "600 K": [22, 22, 23, 24], "900 K": [34, 34, 34, 35]}, "seebeck_mass_in_electron_masses": {"300 K": [9.1, 9.2, 9.2, 9.4], "600 K": [8.0, 8.0, 8.0, 7.8], "900 K": [6.8, 6.8, 6.8, 6.6]}, "highest_power_factor_over_relaxation_time_1e10_W_per_m_K2_s": {"300 K": 8.0, "600 K": 7.8, "900 K": 6.6}, "doping_at_that_power_factor_per_cm3": {"300 K": 1e+21, "600 K": 1e+21, "900 K": 1e+21}, "seebeck_coefficient_at_that_power_factor_microvolt_per_K": {"300 K": 198, "600 K": 258, "900 K": 287}, "gap_of_these_bands_eV": 3.42}, "structure": {"cell": {"a": 8.007, "b": 6.042, "c": 10.714}, "sites": [["Rb", "4c", 0.0161, 0.25, 0.1964], ["Rb", "4c", 0.3327, 0.25, 0.9106], ["Cr", "4c", 0.2666, 0.25, 0.5786], ["O", "4c", 0.2053, 0.25, 0.4319], ["O", "4c", 0.471, 0.25, 0.5863], ["O", "8d", 0.1928, 0.0279, 0.6476]], "relaxed_in": "r²SCAN", "starting_structure": "a measured one from the Crystallography Open Database"}, "ground_state": {"method": "r²SCAN", "program": "dft", "energy_above_hull_meV_per_atom": 0, "magnetic_order": "none"}, "notes_on_the_results": {"notes": ["The holes are so heavy that they may hop rather than move in bands, which the calculation assumes.", "The bands have a gap of 3.42 eV, against a gap of 3.42 eV without spin–orbit coupling.", "Within 0.3 eV of their top, the valence bands have maxima at Γ (one valley), at the zone-boundary point k = (0, 0.5, 0.5) (one valley, 0.04 eV lower), at Γ (one valley, 0.08 eV lower), at the zone-boundary point k = (0, 0.5, 0) (one valley, shared by 2 bands, 0.08 eV lower) and further off at other points. Here k is in the reciprocal axes of the conventional cell. Valleys with a barrier of under 15 meV between them count as one. Where two bands cross, the interpolation can make the crossing look like a valley.", "The sums count the calculated bands' states within 1.2 eV of the band edges, with BoltzTraP2's limit on the Fermi function's argument (fd._FD_XMAX) set to 60. For the second set, our script finds the mean squared velocity at each energy in bins of 0.005 meV, on up to eight randomly shifted k-meshes.", "BoltzTraP2 interpolated the bands from 84 k-points that symmetry leaves distinct, and misses further points near the edges by about 3 meV. The crystal's lattice planes lie up to 10.7 Å apart, so each k-point near a band edge was put on a line of 12 across the zone, at right angles to those planes. As a check, the sums were repeated with lines of half as many, and with a Fourier series that is smoother from one line to the next, each time with other random shifts. That changes the given tables of Seebeck coefficients and conductivities by 4% or less, with a coefficient's size taken as at least 86 μV/K and at most 500. Any that it changes by over 5%, or doesn't give, is null, as is an axis's coefficient wherever its conductivity is. So is any mass or power factor that rests on one, or itself changes by over 10%, or whose best doping isn't settled.", "The highest power factor is sought among the dopings of 10¹⁷ to 10²¹ per cm³ that give the coefficient the carriers' own sign, and leave the Fermi level within 0.5 eV of the gap. At 300, 600 and 900 K it is still rising at one of those limits."]}, "run_times": {"this_property": ["r²SCAN+SOC single point with band energies, 2 runs (28 atoms, 24 k-points): 34 s (bands at 20 k-points) and 74 s (bands at 24 k-points) on 16 vCPUs (Intel Xeon).", "r²SCAN+SOC single point with band energies (28 atoms, 24 k-points, bands at 66 k-points): 80 s on 16 vCPUs (Intel Xeon).", "BoltzTraP2, band interpolation and Boltzmann transport, 3 runs (28 atoms, 22 bands): from 13 s (47 irreducible k-points) to 18 s (84 irreducible k-points) on 4 vCPUs (Intel Xeon), summing to 45 s.", "BoltzTraP2, band interpolation and search for valleys (28 atoms, 22 bands, 24 irreducible k-points): 2 s on 4 vCPUs (AMD EPYC).", "Together these used 53 vCPU-minutes."]}}